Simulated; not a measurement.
{"formula": "NaPbIn2Br6", "space_group": "R3", "property": "refractive index and optical absorption", "method": {"name": "r²SCAN+rVV10 by independent particles, moved to HSE06's gap, without excitons, local fields, phonons or spin–orbit coupling", "program": "dft", "known_error": "In our test on PbTe, whose gap spin–orbit coupling nearly closes, this method falsely made it a solar cell of 28% efficiency."}, "notes": ["Spin–orbit coupling, which is left out, may change the gap and this spectrum.", "The onsets share the error of HSE06's gap. We have no test on such magnets, and in our tests on 44 magnetic insulators of 3d metals HSE06 missed the measured gap by 0.7 eV on average.", "The remaining notes are on the crystal's structure and ground state.", "A non-collinear magnetic order, of which none was calculated, may be lower.", "The ground state's two gaps alone don't show whether spin–orbit coupling has inverted the bands.", "Without spin–orbit coupling, the gap in r²SCAN+rVV10 of a compound of Pb, Bi or Po can be far wider than the real one, as it is in PbTe and Bi₂Te₃.", "r²SCAN+rVV10 can choose the wrong magnetic order, or give one to a crystal that really has none."], "caution": "Some of these results are doubtful; see the notes after them.", "structure": {"cell": {"a": 7.504, "c": 20.864}, "sites": [["Na", "3a", 0, 0, 0], ["Pb", "3a", 0, 0, 0.4911], ["In", "3a", 0, 0, 0.1914], ["In", "3a", 0, 0, 0.6807], ["Br", "9b", 0.0328, 0.3145, 0.5921], ["Br", "9b", 0.0153, 0.6763, 0.7519]], "relaxed_in": "r²SCAN+rVV10", "starting_structure": "a calculated one from the Alexandria database"}, "values": {"refractive_index_at_long_wavelengths": 2.6, "electronic_permittivity": 6.76, "refractive_index_at_589_nm": 2.02, "refractive_index_at_589_nm_by_polarisation": {"across c": 2.06, "along c": 1.94}, "birefringence_at_long_wavelengths": 0.429, "birefringence_at_589_nm": 0.183, "abbe_number": null, "onset_of_direct_absorption_at_1_per_μm_eV": 0.78, "onset_above_band_gap_eV": 0.24, "onset_of_direct_absorption_at_10_per_μm_eV": 0.79, "direct_absorption_at_589_nm_per_μm": 2.9, "efficiency_of_an_ideal_solar_cell_0.5_μm_thick_by_direct_absorption_percent": 7.4}, "ground_state": {"method": "r²SCAN+rVV10", "program": "dft", "energy_above_hull_meV_per_atom": 106, "magnetic_order": "antiferromagnetic"}, "notes_on_the_results": {"notes": ["Spin–orbit coupling takes much of r²SCAN+rVV10's gap, so this spectrum, which lacks it, may be far from the real one.", "Every transition is moved up by 0.39 eV, which makes the least direct gap 0.78 eV, as in HSE06. The band gap in HSE06 is 0.54 eV, and without phonons nothing is absorbed between the two.", "The transition across r²SCAN+rVV10's least direct gap is weak: its Kane energy 2|p|²/m is 0.44 eV, as a mean over polarisations (0.63 across c and 0.04 along c). No transition at that point up to 3.0 eV higher has a mean Kane energy of 1 eV. But absorption is strong just above that gap, so the transition across the least direct gap doesn't describe the edge.", "Up to 8 eV, the mean ε₂, smoothed by 0.1 eV, has 5 peaks, of which the lowest in energy and the most prominent are 9.1 at 0.8 eV, 2.2 at 1.8 eV, 3.2 at 3.9 eV and 8.3 at 5.3 eV.", "Light of 589 nm lies above the direct gap, so the index there is the real part of a complex one, which we haven't tested and which can change fast with the wavelength. The mean index rises by 0.5466 from 656 to 486 nm, for an Abbe number of 1.9, which doesn't count, since the crystal absorbs at or near those wavelengths.", "Sunlight (AM1.5G) offers 65.4 mA/cm² above the band gap of 0.54 eV, of which a film 500 nm thick on a mirror, with no reflection at its front, absorbs 31.3 by direct transitions. With only the radiative loss of a perfect absorber with that gap, a film's efficiency would be 7.4%. That is as uncertain as the absorption near the edge.", "The shift exceeds the gap that it corrects, so the strength of the absorption near the edge is uncertain. Where that absorption is strong, the index is uncertain too, even at long wavelengths. In a magnet one shift for all transitions is crude, and those within an ion's own shell, which colour many such crystals, are missing. Its magnetic order, with its orbitals, has less symmetry than the given structure, and so adds to any difference between polarisations. Domains, or warmth, would average that part out. With Pb, spin–orbit coupling could lower the edge by anything from almost nothing to about 1.2 eV, and no value from this spectrum is corrected for that. If p, d or f levels of Pb form a band edge, spin–orbit coupling mixes them, which can brighten a weak or forbidden transition, though not one that parity forbids.", "The order of its spins splits polarisations that the given structure makes alike, so the spread of the onsets is unsure, and the birefringence may owe something to that order.", "The remaining notes are on the crystal's structure and ground state.", "In its magnetic order, a distortion strains the crystal by up to 0.6% and shifts atoms by up to 0.03 Å, which is averaged out in the structure that is given."]}, "run_times": {"this_property": ["HSE06 single point with band energies, 2 runs (20 atoms, 12 k-points, bands at 7 k-points, spin-polarised): 86 to 92 s each on 32 vCPUs (Intel Xeon).", "r²SCAN+rVV10 single point with independent-particle optics (20 atoms, 200 k-points, 207 bands, k·p interpolation between the k-points, spin-polarised): 12 min on 16 vCPUs (Intel Xeon).", "r²SCAN+rVV10 single point with independent-particle optics (20 atoms, 200 k-points, 1 k-point for the optics, 27 empty bands, spin-polarised): 4.6 min on 16 vCPUs (Intel Xeon).", "Together these used 6.0 vCPU-hours."]}}